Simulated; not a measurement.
{"formula": "Zn2Si2SbAs3", "space_group": "C2", "property": "point defect", "of": {"defect": "Si on Zn's site"}, "method": {"name": "r²SCAN supercell at one k-point, searched from several starting structures in PBEsol, corrected for its size, and set against HSE06's band edges", "program": "VASP 6.6.1, with our DFT code for the band edges and the permittivity, and pydefect 0.10.1 for the correction"}, "notes": ["Charges from +2 to 0 were calculated, in a supercell of 48 atoms whose images lie 10.6 Å apart. There, at one mean-value k-point, away from Γ, VASP relaxed eleven defect structures with PBEsol, and then, with r²SCAN, the best at each charge that the defect held. A relaxation stops, often at its first step in the second functional, once it is predicted to gain under 4 meV more in the first or 8 meV in the second, and that gain is counted. One that runs out of steps may have up to 50 meV left. The size correction (after Kumagai and Oba) uses a static permittivity of 13.1 to 13.9 by axis."], "caution": "Some of these results are doubtful; see the notes after them.", "structure": {"cell": {"a": 12.498, "b": 5.71, "c": 5.738, "beta": 116.67}, "sites": [["Zn", "4c", 0.1306, 0, 0.8673], ["Si", "4c", 0.1291, 0.5255, 0.3906], ["Sb", "2a", 0, 0.2702, 0], ["As", "2b", 0, 0.755, 0.5], ["As", "4c", 0.2499, 0.2658, 0.7359]], "relaxed_in": "r²SCAN", "starting_structure": "a calculated one, made by putting other elements into a structure from the Materials Project or the Crystallography Open Database and relaxing it with the learned potential PET-OMat"}, "values": {"host_band_gap_eV": 1.38, "stable_charges": [2, 1, 0], "further_charges_may_be_stable": true, "transition_levels": [{"charges": "+2/+1", "above_valence_band_eV": 0.76, "below_conduction_band_eV": 0.62}, {"charges": "+1/0", "above_valence_band_eV": 0.98, "below_conduction_band_eV": 0.4}], "formation_energy_with_fermi_level_at_valence_band_top_eV": {"+2": 0.43, "+1": 1.2, "0": 2.18}, "formation_energy_with_fermi_level_in_mid_gap_eV": 1.81, "growth_for_these_energies": {"favours_the_defect": "most", "chemical_potentials_from_elements_at_0_K_eV": {"Si": 0.0, "Zn": -0.29}, "in_equilibrium_with": ["the phases into which the crystal would decompose, in its place", "elemental Sb", "elemental Si", "solid ZnSb₂ (structure by analogy)"]}, "opposite_growth": {"chemical_potentials_from_elements_at_0_K_eV": {"Si": 0.0, "Zn": 0.0}, "in_equilibrium_with": ["the phases into which the crystal would decompose, in its place", "elemental Si", "elemental Zn"], "adds_to_formation_energy_eV": 0.29}, "unpaired_electrons": {"+2": 0, "+1": 1, "0": 0}, "capture_of_a_carrier": {"charge_before": 1, "captures": "hole", "zero_phonon_line_eV": 0.76, "relaxation_energy_eV": 0.28, "mean_phonon_energy_meV": 25, "huang_rhys_factor": 11.1, "classical_barrier_to_nonradiative_capture_eV": 0.21, "emission_peak_if_radiative_eV": 0.48, "emission_width_at_300_K_eV": 0.29}}, "ground_state": {"method": "r²SCAN", "program": "our DFT code", "energy_above_hull_meV_per_atom": 32, "magnetic_order": "none"}, "notes_on_the_results": {"notes": ["Aligned by the mean electrostatic potential, HSE06's valence-band top lies 0.21 eV below r²SCAN's, and its conduction-band bottom 0.15 eV above r²SCAN's, whose gap is 1.02 eV with the supercell's settings. These values leave out spin–orbit coupling, which narrows the ground state's gap by 0.09 eV. Unless it is said below, a deep level stays put while those edges move, so its depth changes by that edge's shift.", "At a charge of +2, it has 3 As at 2.43 to 2.47 Å and 1 Sb at 2.60 Å, where Zn had 3 As at 2.44 to 2.48 Å and 1 Sb at 2.60 Å. At a charge of +1, with one unpaired electron and 58% of the atoms' spin on one Si and two As, it has 3 As at 2.45 to 2.49 Å and 1 Sb at 2.62 Å, where Zn had 3 As at 2.44 to 2.48 Å and 1 Sb at 2.60 Å. At a charge of 0, it has 3 As at 2.50 Å and 1 Sb at 2.67 Å, where Zn had 3 As at 2.44 to 2.48 Å and 1 Sb at 2.60 Å, and lies 0.4 Å off the site.", "These energies put the crystal 32 meV per atom above its competing phases of other formulas, so it is taken as level with them, which narrows the chemical potentials' range or fixes them.", "At a charge of +1 the defect can capture a hole from the valence-band top, which frees 0.76 eV. The atoms then move, by 3.6 amu^½ Å in mass-weighted distance, and give 0.28 eV to phonons, so the emission peaks at 0.48 eV. By the forces that set off that motion, the phonons' mean energy is 25 meV, and so the Huang–Rhys factor is 11. That makes the band 0.20 eV wide at half its height in the cold, and 0.29 eV at 300 K. The two states' parabolas cross 0.21 eV up, which is the classical barrier to capture without light. Any error in HSE06's gap passes into these energies. Stiff modes rule the phonons' mean energy, so the Huang–Rhys factor is a lower bound. In our tests in GaN, this method's emission peaks were 0.15 to 0.9 eV too low.", "No run was made at a negative charge, since the search stops where PBEsol shows no level of the defect's own for more electrons, so such a state isn't ruled out.", "The charge +1 is stable by only 0.11 eV, which is within this method's error, so it may not be stable at all. Only the nearest neighbours are listed, so longer bonds may be left out.", "The remaining notes are on the crystal's structure and ground state.", "Without spin–orbit coupling, a narrow gap in r²SCAN of a compound of Sb, Te, Hg or Tl can be too wide as well as too narrow."], "on_the_method": {"known_error": "This sort of defect wasn't checked systematically, but donors' levels deeper than 0.1 eV were 0.4 eV from measured ones on average, and anion vacancies' 0.6 eV; formation energies were 0.5 eV off for Schottky and Frenkel pairs, nearly all in halides, and a like calculation of neutral oxygen vacancies was 0.8 eV off."}}, "run_times": {"this_property": ["Our DFT code, r²SCAN single point (8 atoms, 48 k-points): 6 s on 4 vCPUs (AMD EPYC 9R45).", "Our DFT code, HSE06 single point with band energies (8 atoms, 75 k-points, bands at 2 k-points): 1.7 min on 16 vCPUs (AMD EPYC).", "Our DFT code, r²SCAN single point with band energies (8 atoms, 5×5×5 k-mesh, bands at 4 k-points): 13 s on 4 vCPUs (Intel Xeon 6975P-C).", "Our DFT code, r²SCAN DFPT Γ-point phonons, permittivity and Born charges with their ground state (8 atoms, 128 k-points, 432-point k-mesh for the density and further k-points of its own for the field's response): 4.8 min on 16 vCPUs (AMD EPYC).", "pydefect, finite-size charge corrections, 10 runs: 3 to 4 s each on 4 vCPUs (AMD EPYC), summing to 32 s.", "Its runs, timed or not, include those on the perfect crystal, and any on an element, but not those behind its hull of competing phases."]}}